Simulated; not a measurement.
{"formula": "HfTi2N", "space_group": "Cmmm", "property": "phonon-limited electrical resistivity", "method": {"name": "Harmonic phonons and their coupling to the electrons by linear response in PBEsol, with spin–orbit coupling, and then the Boltzmann equation, whose result our own script scales to the converged plasma energy", "program": "dft", "known_error": "In our tests on 16 heavy metals it gave 0.6 to 1.3 times the measured resistivities, and typically 0.85 times."}, "notes": ["Hf and Ti are ordered here on sites with like surroundings, over which a real sample may mix them at random. The resistivity is the ordered model's. Scattering by disorder is left out, and can far outweigh the phonons', so the disordered alloy's may be many times higher.", "The mesh of phonons stands for a supercell 12 Å wide. The electrons' smearing of 0.4 eV, with which the phonons were calculated, can hide a weak charge-density wave. For the sums over the Fermi surface, the phonons and their coupling were interpolated onto a much denser mesh.", "The resistivity that is given without an axis is the inverse of the conductivity's mean over directions, the mean free path is a mean too, and the plasma energy a root mean square.", "In our tests on 19 superconductors, which were without spin–orbit coupling, λ in PBEsol missed the value inferred from experiment by a factor of 1.4 on average.", "It's in PBEsol since we don't run r²SCAN's linear response with spin–orbit coupling."], "caution": "Some of these results are doubtful; see the notes after them.", "structure": {"cell": {"a": 4.6, "b": 8.459, "c": 3.047}, "sites": [["Hf", "2a", 0, 0, 0], ["Ti", "4j", 0, 0.3385, 0.5], ["N", "2b", 0.5, 0, 0]], "relaxed_in": "r²SCAN", "starting_structure": "a calculated one, made by putting other elements into a structure from the Materials Project or the Crystallography Open Database and relaxing it with the learned potential PET-OMat"}, "values": {"resistivity_300K_microohm_cm": 19, "resistivity_by_axis_300K_microohm_cm": {"a": 29, "b": 17, "c": 15}, "resistivity_rise_300K_percent_per_K": 0.42, "resistivity_77K_microohm_cm": 2.0, "resistivity_of_8nm_wire_along_best_of_three_axes_300K_microohm_cm": 30, "current_weighted_mean_free_path_300K_nm": 10, "drude_lifetime_300K_fs": 21, "electronic_thermal_conductivity_by_wiedemann_franz_300K_W_per_m_K": 39, "plasma_energy_eV": 3.5, "plasma_energy_by_axis_eV": {"a": 2.7, "b": 3.6, "c": 4.1}, "root_mean_square_fermi_speed_1e6_m_per_s": 0.43, "states_of_both_spins_at_fermi_level_per_eV_per_atom": 0.37, "electron_phonon_coupling_lambda": 0.2, "transport_electron_phonon_coupling": 0.24, "phonon_energy_below_which_half_of_the_transport_coupling_lies_meV": 26, "phonon_energy_below_which_half_of_the_resistivity_at_77K_lies_meV": 17}, "ground_state": {"method": "r²SCAN", "program": "dft", "energy_above_hull_meV_per_atom": 0, "magnetic_order": "none"}, "notes_on_the_results": {"notes": ["The values aren't for the structure given, but for the one to which it relaxes again in PBEsol without spin–orbit coupling, where its volume is 2.4% smaller.", "In μΩ cm, the resistivity is 1207 times the transport coupling, λ_tr, over the square of the plasma energy in eV, times 0.86 for how fully 300 K excites the phonons, and times 0.92 for the rest: the current favours the states that scatter least, and the bands change within kT of the Fermi level. The rise with temperature and the value at 77 K are by Ziman's formula, which at 77 K lay 10 to 80% above the full Boltzmann equation in our tests.", "The wire is a square one along c, the best of three directions at right angles, whose walls scatter every electron diffusely. Wires in other directions may differ: in our two tests on cubic metals, they gave up to 7% more in NiAl, and about twice as much in ReO₃.", "The mean free path isn't scaled to the converged plasma energy, and its convergence with the mesh for the Fermi surface wasn't checked. With an eighth of the points on the mesh for the Fermi surface, the resistivity comes out within 1%, and the wire's differs by under 1%. The full mesh's density of states is within 3% of the converged one. The phonons' own mesh wasn't refined. At q = (0.5, 0.5, 0) and q = (0.5, 0.5, 0.5) in the reciprocal axes of the cell that is given, where a distortion would double the primitive cell, the phonons are merely interpolated, so an instability there could be missed."]}, "run_times": {"this_property": ["PBEsol single point (4 atoms, 150 k-points): 2 s on 4 vCPUs (Intel Xeon 6975P-C).", "PBEsol relaxation, 2 runs (4 atoms, 6 steps): 7 s (648 k-points) and 23 s (3,672 k-points) on 4 vCPUs (AMD EPYC 9R45).", "PBEsol+SOC DFPT electron–phonon coupling with its ground state, Boltzmann resistivity and Eliashberg equations (4 atoms, 864 k-points, 32-point q-mesh, 16,384-point fine k- and q-mesh): 70 min on 60 vCPUs (Intel Xeon).", "Together these used 70 vCPU-hours."]}}